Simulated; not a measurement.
{"formula": "NaEuTiNbO6F", "space_group": "Imma", "property": "electric field gradients and quadrupole couplings", "method": {"name": "r²SCAN", "program": "dft", "known_error": "In our tests on 74 crystals, none a known magnet or with a U, 83 quadrupole couplings lay typically 10% from the measured ones, but small ones can be far off, and in four salts with nearly degenerate d orbitals Fe's Mössbauer splittings were mostly 1.6 to 3 times too large."}, "notes": ["The gradients are for atoms at rest. Vzz is the tensor's principal value of largest size. A coupling is the size of eQVzz/h, for the isotope's tabulated quadrupole moment Q (Stone, IAEA, INDC(NDS)-0833, 2021). A site's number counts its element's sites in the structure's order.", "Spin–orbit coupling is left out, which can move the gradients at and beside Eu. In our tests it moved some heavy elements' by next to nothing, and Bi's in Bi₂Se₃ by over half.", "The gradients are those of the magnetic state, whose order, uneven filling of the orbitals or slight distortion can give a site a gradient or an asymmetry that the structure's symmetry forbids. Where it makes a site's atoms differ, the largest is given. An NQR line leaves out the hyperfine field of that order, which would split it.", "The remaining notes are on the crystal's structure and ground state.", "r²SCAN puts Eu's filled 4f levels too high, which narrows the gap of a compound of divalent Eu or closes it, and its volume can be 5% too small. It also binds trivalent Eu too weakly, by about 0.6 eV for each Eu atom beyond its usual error, in our test against measurement.", "Beside the open 4f shell of trivalent Ce, Eu or Yb, the gap in r²SCAN usually opens at the 4f levels, and was 4 to 8 times too narrow in our tests on five oxides.", "r²SCAN can choose the wrong magnetic order, or give one to a crystal that really has none."], "caution": "Some of these results are doubtful; see the notes after them.", "values": {"sites": {"Na": {"Vzz_1e21_V_per_m2": -1.01, "asymmetry": 0.32, "Vzz_axis": "towards a neighbouring F", "isotope": "23Na", "quadrupole_coupling_size_MHz": 2.53, "highest_NQR_line_MHz": 1.29}, "Eu": {"Vzz_1e21_V_per_m2": null}, "Ti": {"Vzz_1e21_V_per_m2": 4.25, "asymmetry": 0.44, "isotope": "49Ti", "quadrupole_coupling_size_MHz": 25.4, "highest_NQR_line_MHz": 5.33}, "Nb": {"Vzz_1e21_V_per_m2": 4.92, "asymmetry": 0.86, "isotope": "93Nb", "quadrupole_coupling_size_MHz": 38.1, "highest_NQR_line_MHz": 5.95}, "O1": {"Vzz_1e21_V_per_m2": -0.91, "asymmetry": 0.77, "isotope": "17O", "quadrupole_coupling_size_MHz": 0.563, "highest_NQR_line_MHz": 0.155}, "O2": {"Vzz_1e21_V_per_m2": 1.38, "asymmetry": 0.71, "isotope": "17O", "quadrupole_coupling_size_MHz": 0.853, "highest_NQR_line_MHz": 0.237}, "O3": {"Vzz_1e21_V_per_m2": 1.99, "asymmetry": 0.65, "isotope": "17O", "quadrupole_coupling_size_MHz": 1.23, "highest_NQR_line_MHz": 0.346}, "F": {"Vzz_1e21_V_per_m2": 1.02, "asymmetry": 0.78}}}, "structure": {"cell": {"a": 7.116, "b": 7.458, "c": 10.211}, "sites": [["Na", "4c", 0.25, 0.25, 0.25], ["Eu", "4a", 0, 0, 0], ["Ti", "4d", 0.25, 0.25, 0.75], ["Nb", "4b", 0, 0, 0.5], ["O", "4e", 0, 0.25, 0.4336], ["O", "4e", 0, 0.25, 0.8284], ["O", "16j", 0.2058, 0.0585, 0.6226], ["F", "4e", 0, 0.25, 0.1272]], "relaxed_in": "r²SCAN", "starting_structure": "a calculated one from the Materials Project"}, "ground_state": {"method": "r²SCAN", "program": "dft", "energy_above_hull_meV_per_atom": 22, "magnetic_order": "ferromagnetic", "kind_of_order_is_decided_in_this_method": false}, "notes_on_the_results": {"notes": ["In 10²¹ V/m², Vzz comes out as −12.3 (asymmetry 0.33) at Eu. That isn't given as a value, since the f shell isn't half full, and this calculation can't be relied on for which of its orbitals are filled.", "Where the asymmetry is near 1, Vzz's sign and axis say little.", "The remaining notes are on the crystal's structure and ground state.", "Its Eu has a moment of about 6 μB, which marks it as trivalent, or nearly so. The real trivalent ion has no moment in its ground state, since its orbital moment, which is left out here, cancels its spin. r²SCAN also puts its one empty majority-spin 4f level at or just above the Fermi level, which closes any real gap or makes it far too narrow.", "The magnetic order is undecided, since the lowest states are too close to rank with confidence.", "The gap depends on the order: in r²SCAN and on the same k-points, another state, with opposed spins and no net moment, has a gap that is 0.08 eV wider."]}, "run_times": {"this_property": ["r²SCAN single point with electric field gradients (22 atoms, 192 k-points, spin-polarised): 76 s on 16 vCPUs (Intel Xeon)."]}}